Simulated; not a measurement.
{"formula": "Zr", "space_group": "P6_3/mmc", "property": "electric field gradients and quadrupole couplings", "method": {"name": "r²SCAN", "program": "dft", "known_error": "In our tests on 74 crystals, 83 quadrupole couplings of various elements lay typically 10% from the measured ones, and within 25% four times in five, though small ones can be far off."}, "notes": ["The gradients are for atoms at rest. Vzz is the tensor's principal value of largest size. A coupling is the size of eQVzz/h, for the isotope's tabulated quadrupole moment Q (Stone, IAEA, INDC(NDS)-0833, 2021). A site's number counts its element's sites in the structure's order.", "The remaining notes are on the crystal's structure and ground state.", "A crystal with this formula and space group has been made, but this one began from another, predicted structure, and needn't have the same arrangement of atoms."], "values": {"sites": {"Zr1": {"Vzz_1e21_V_per_m2": 4.85, "asymmetry": 0.0, "Vzz_axis": "along c", "isotope": "91Zr", "quadrupole_coupling_size_MHz": 20.6, "highest_NQR_line_MHz": 6.19}, "Zr2": {"Vzz_1e21_V_per_m2": 2.97, "asymmetry": 0.0, "Vzz_axis": "along c", "isotope": "91Zr", "quadrupole_coupling_size_MHz": 12.6, "highest_NQR_line_MHz": 3.79}}}, "structure": {"cell": {"a": 3.243, "c": 10.363}, "sites": [["Zr", "2a", 0, 0, 0], ["Zr", "2c", "1/3", "2/3", 0.25]], "relaxed_in": "r²SCAN", "starting_structure": "a calculated one from the Alexandria database"}, "ground_state": {"method": "r²SCAN", "program": "dft", "energy_above_hull_meV_per_atom": 68, "magnetic_order": "none"}, "notes_on_the_results": {"notes": ["The remaining notes are on the crystal's structure and ground state.", "Another structure of this formula, a measured one (COD 9008523) in space group P6_3/mmc too but with its atoms arranged differently, lies 56 meV per atom below the crystal."]}, "run_times": {"this_property": ["r²SCAN single point with electric field gradients (4 atoms, 12,716 k-points): 10 s on 16 vCPUs (AMD EPYC).", "r²SCAN single point with electric field gradients (4 atoms, 5,000 k-points): 17 s on 4 vCPUs (AMD EPYC).", "Together these used 3.8 vCPU-minutes."]}}